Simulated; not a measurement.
{"formula": "RbCdIn6", "space_group": "P4/mmm", "property": "orbital make-up of the electronic states", "method": {"name": "r²SCAN, with Löwdin's projections of the states", "program": "our DFT code", "known_error": "In our tests on 61 crystals, our DFT code and VASP agreed within 0.05 eV on a centre and 1 point on a share nine times in ten, but another choice of orbitals often changes a share by 10 to 60% of itself, and typically moves a centre by 0.1 eV, or by 0.3 for an early metal's d and 0.7 for a metal's p."}, "notes": ["Our DFT code projects the states on free atoms' orbitals, made orthogonal by Löwdin's method, and our own script averages over energy, so counts and shares are approximate.", "A shell's centre is the mean energy of the middle 80% of its filled states, over all its element's atoms, and its marks are the means around their 10% and 90% points. Its count includes its share of the bonds, so a formally empty shell has one too.", "In our tests against measurement (in arXiv:1505.05245 and arXiv:2007.11150), r²SCAN put the d states of Zn and Cd 1.6 to 3.2 eV too high.", "Energies are from the Fermi level, and states are counted down to −17 eV. A shell may have gaps between its marks, so its centre is a mean and needn't be a level. Weight in a distant band can pull a mark far out, and the centre too.", "Densities of states are of both spins, and are converged to about 5%, except beside narrow peaks and in dips. Those at the Fermi level are averaged over about 0.1 eV, so beside a steep edge they take in its tail.", "The empty d shell of Rb isn't projected on, though those of Ca, Sr and Ba are. So the other atoms' figures take in part of that weight, and can read up to about a fifth higher than they would beside one of those three.", "The rest of the states lies in shells that aren't named, such as most elements' outer s, or in no orbital, as between the atoms. Most metals' empty p shells aren't projected on, so their neighbours' counts and shares take in part of that weight.", "These states are calculated without spin–orbit coupling, which would split In 5p and Rb 4p."], "values": {"filled_shells": {"Rb 4p": {"electrons_per_atom": 6.0, "centre_eV": -12.27, "lower_mark_eV": -12.3, "upper_mark_eV": -12.2}, "Cd 4d": {"electrons_per_atom": 9.9, "centre_eV": -9.4, "lower_mark_eV": -9.5, "upper_mark_eV": -9.3}, "In 5s": {"electrons_per_atom": 1.2, "centre_eV": -5.4, "lower_mark_eV": -8.3, "upper_mark_eV": -2.0}, "In 5p": {"electrons_per_atom": 2.1, "centre_eV": -2.81, "lower_mark_eV": -7.1, "upper_mark_eV": -0.6}}, "states_at_the_fermi_level_per_eV_per_atom": 0.28, "mean_states_per_eV_per_atom_in_ranges_from_the_fermi_level": {"−1.5 to 0 eV": 0.43, "−0.3 to 0 eV": 0.23, "0 to 0.3 eV": 0.34, "0 to 1.5 eV": 0.39}, "shares_at_the_fermi_level_percent": {"In 5p": 80, "In 5s": 13, "the rest": 7}, "states_at_the_fermi_level_per_eV_per_atom_of_its_element": {"Cd 4d": 0.006, "In 5s": 0.047, "In 5p": 0.29}}, "structure": {"cell": {"a": 5.134, "c": 9.048}, "sites": [["Rb", "1a", 0, 0, 0], ["Cd", "1b", 0, 0, 0.5], ["In", "2h", 0.5, 0.5, 0.1594], ["In", "4i", 0, 0.5, 0.3284]], "relaxed_in": "r²SCAN", "starting_structure": "a calculated one from the Alexandria database"}, "ground_state": {"method": "r²SCAN", "program": "our DFT code", "energy_above_hull_meV_per_atom": 1, "magnetic_order": "none"}, "notes_on_the_results": {"notes": ["Within 1.5 eV of the Fermi level the density of states, per eV and atom and averaged over about 0.1 eV, is highest (0.64) at +1.15 eV. Within 1.5 eV of the Fermi level it is lowest (0.20) at −0.10 eV."]}, "run_times": {"this_property": ["Our DFT code, r²SCAN single point with density of states (8 atoms, 196 k-points, 1,352-point k-mesh for the density of states): 13 s on 16 vCPUs (Intel Xeon)."]}}